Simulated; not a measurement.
{"material": "Cu₆Sn₅", "family": "alloyed compounds of solder joints and wire bonds", "design": {"compound": "Cu6Sn5", "pad_additive": "none", "pad_percent": 40, "solder_additive": "none", "solder_percent": 50}, "formula": "Cu6Sn5", "started_from": "a measured structure of the plain compound (Larsson et al., Acta Crystallographica B, 1994; Crystallography Open Database 2101211)", "space_group_of_that_start": "C2/c", "method": "r²SCAN, at 0 K, with the cell and atoms relaxed and without spin–orbit coupling", "check_against_measurements": {"summary": "For plain compounds the change of volume passed its check against diffraction, where differences between two missed by 1.6 percentage points (root mean square, 106 crystals), or 2.1 for those of Fe and Co (19). So did an additive's effect on it in alloys without Fe or Co, missing by 0.8 in 10 series. The heat was compared with calorimetry on 52 crystals, and on 11 additions, whose effects it missed by 3.7 kJ for each mole of atoms, against a bar of 2.5, and the energy above rivals is unchecked.", "properties": {"change of volume": {"bar": "missed, with an error in an additive's effect of 1.01 percentage points in alloys with Fe or Co, the only ones that missed, against a bar of 1 and 1.7 for predicting no change", "least_change_taken_as_resolved": "2.2 percentage points"}, "heat of reaction": {"bar": "missed, with an error in a change of 11 kJ for each mole of atoms, against a bar of 8 and 27 for predicting no change", "least_change_taken_as_resolved": "11.1 kJ/mol of atoms"}}}, "warnings": "The compound is in the lowest of the ordered structures that were tried, which isn't always the one that is known, and it may form only when hot or under pressure. Most measured compounds of Cu, Ni, Fe and Co give out more heat than is calculated, so a positive heat needn't mean that one doesn't form. The rivals are the elements and a list of binary compounds, calculated in the same way, with no solid solutions or ternary compounds. Phonons aren't tested.", "volume_change_on_forming_from_the_solid_elements_percent": -5.93, "heat_of_formation_kJ_per_mole_of_atoms": -3.71, "energy_above_its_rivals_kJ_per_mole_of_atoms": 0.83, "rivals_lowest_mixture_by_shares_of_the_atoms": {"Cu": 0.091, "CuSn": 0.909}, "largest_move_of_an_atom_on_relaxing_angstrom": 0.09, "largest_strain_of_the_cells_shape_percent": 0.3, "passes_the_test_of_stability": true, "test_of_stability": "On relaxing, no atom moves by over 0.6 Å and the cell's shape strains by at most 12%. The crystal also lies at most 5 kJ for each mole of atoms above its rivals, or, if the compound without additives already lies above its own rivals, at most 5 kJ more than that.", "volume_cubic_angstrom_per_atom": 17.657, "density_g_per_cm3": 8.334, "structure_before_relaxing": {"cell_angstrom": [[5.518, -3.644, 0.0], [5.518, 3.644, 0.0], [-1.5072, 0.0, 9.7249]], "symbols": ["Cu", "Cu", "Cu", "Cu", "Cu", "Cu", "Cu", "Cu", "Cu", "Cu", "Cu", "Cu", "Sn", "Sn", "Sn", "Sn", "Sn", "Sn", "Sn", "Sn", "Sn", "Sn"], "fractional_positions": [[0.0, 0.0, 0.0], [0.0, 0.0, 0.5], [0.8333, 0.1667, 0.25], [0.1667, 0.8333, 0.75], [0.6138, 0.5862, 0.2], [0.3862, 0.4138, 0.8], [0.4138, 0.3862, 0.3], [0.5862, 0.6138, 0.7], [0.189, 0.2028, 0.8917], [0.811, 0.7972, 0.1083], [0.7972, 0.811, 0.6083], [0.2028, 0.189, 0.3917], [0.1943, 0.8057, 0.25], [0.8057, 0.1943, 0.75], [0.7611, 0.4555, 0.4666], [0.2389, 0.5445, 0.5334], [0.5445, 0.2389, 0.0334], [0.4555, 0.7611, 0.9666], [0.0449, 0.3783, 0.1442], [0.9551, 0.6217, 0.8558], [0.6217, 0.9551, 0.3558], [0.3783, 0.0449, 0.6442]]}, "structure_after_relaxing": {"cell_angstrom": [[5.4967, -3.6454, 0.0105], [5.4967, 3.6454, 0.0105], [-1.4828, -0.0, 9.6901]], "symbols": ["Cu", "Cu", "Cu", "Cu", "Cu", "Cu", "Cu", "Cu", "Cu", "Cu", "Cu", "Cu", "Sn", "Sn", "Sn", "Sn", "Sn", "Sn", "Sn", "Sn", "Sn", "Sn"], "fractional_positions": [[0.0, 0.0, 0.0], [-0.0, 0.0, 0.5], [0.83851, 0.16149, 0.25], [0.16149, 0.83851, 0.75], [0.62608, 0.57629, 0.20333], [0.37392, 0.42371, 0.79667], [0.42371, 0.37392, 0.29667], [0.57629, 0.62608, 0.70333], [0.18917, 0.19832, 0.89139], [0.81083, 0.80168, 0.10861], [0.80168, 0.81083, 0.60861], [0.19832, 0.18917, 0.39139], [0.19887, 0.80113, 0.25], [0.80113, 0.19887, 0.75], [0.77159, 0.44557, 0.47049], [0.22841, 0.55443, 0.52951], [0.55443, 0.22841, 0.02951], [0.44557, 0.77159, 0.97049], [0.05728, 0.37017, 0.14303], [0.94272, 0.62983, 0.85697], [0.62983, 0.94272, 0.35697], [0.37017, 0.05728, 0.64303]]}, "unused_percentage": "Where the design's additive is \"none\", nothing is added, and the percentage beside it has no effect.", "run_times": ["r²SCAN relaxation of the cell, 2 runs (22 atoms): 175 to 492 s each on 16 vCPUs (Intel Xeon).", "r²SCAN bands in the DFT code (22 atoms): 46 s on 16 vCPUs (AMD EPYC)."]}